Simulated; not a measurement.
{"formula": "Ag0.254Al0.746", "space_group": "Fm-3m", "property": "random alloy", "of": {"alloy": "Ag1-xAlx", "x": 0.746}, "method": {"name": "r²SCAN on a special quasirandom cell of 63 atoms, at 0 K and without the entropy of mixing", "program": "The DFT code, and icet 4.0 for the arrangement", "known_error": "In our tests on six alloys of two metals, the mixing energy missed the measured or fitted one by 17 meV per atom on average, and by 48 in Cu–Au."}, "notes": ["Neither end member was found to have moments, and the cell was calculated without spin.", "The distances are means over each shared site's 12 nearest atoms.", "The formation energy is relative to fcc Al and fcc Ag.", "Our list of phases has no other structure of this formula, so none was compared."], "values": {"mixing_energy_meV_per_atom": 21.6, "interaction_parameter_eV_per_shared_site": 0.114, "formation_energy_eV_per_atom": 0.022, "density_g_per_cm3": 4.84, "volume_Å3_per_atom": 16.31, "volume_above_vegards_law_percent": 0.4, "mean_nearest_neighbour_distances_Å": {"Ag–Ag": 2.92, "Ag–Al": 2.84, "Al–Al": 2.85}}, "structure": {"cell": {"a": 4.026}, "sites": [[{"Ag": 0.254, "Al": 0.746}, "4a", 0, 0, 0]], "relaxed_in": "r²SCAN", "starting_structure": "one between the relaxed Ag and Al, both begun in the structure of Ag, which is a measured one from the Crystallography Open Database"}, "ground_state": {"method": "r²SCAN", "program": "dft", "energy_above_hull_meV_per_atom": 45}, "notes_on_the_results": {"notes": ["Among measured and predicted phases the hull is of Al in its lowest form and Ag3Al (R3), and lies 23 meV per atom below the end members in this structure, from which the mixing energy is taken.", "The mixing energy takes the end members on the cell's own k-points, and would be 19.7 meV per atom with them on their usual meshes. In our tests on small cells of metals, the k-points left errors of up to 4 meV per atom in the mixing energy.", "The structure is the supercell's average, in Ag's symmetry, and the atoms lie up to 0.11 Å from its sites. A learned potential took the relaxation's first steps, and DFT finished it."]}, "run_times": {"this_property": ["r²SCAN single point, 7 runs (1 atom): from 1 s (8×8×8 k-mesh, spin-polarised) to 28 s (6,300 k-points) on 4 vCPUs, summing to 48 s.", "r²SCAN single point (63 atoms, 100 k-points): 3.5 min on 16 vCPUs (AMD EPYC).", "r²SCAN relaxation, 6 runs (1 atom): from 2 s (18×18×18 k-mesh, 3 steps) to 6 s (23×23×23 k-mesh, 4 steps) on 4 vCPUs, summing to 25 s.", "r²SCAN relaxation (63 atoms, 48 k-points, 6 steps): 7.4 min on 16 vCPUs (AMD EPYC).", "r²SCAN single point with band energies, 2 runs (1 atom, 14×14×14 k-mesh, bands at 376 k-points): 2 s each on 4 vCPUs.", "The learned potential PET-MAD, first guess at the structure, which DFT may not use (1 atom): 12 s on 4 vCPUs (AMD EPYC).", "The learned potential PET-MAD, relaxations of the shaken end members, with the choice of their supercell (63 atoms): 60 s on 4 vCPUs (AMD EPYC).", "icet and the learned potential PET-MAD, search for a special quasirandom structure, and its relaxation to start DFT from (63 atoms): 40 s on 4 vCPUs (Intel Xeon).", "Together these used 3.1 vCPU-hours.", "Its runs, timed or not, include those on its pure end members."]}}